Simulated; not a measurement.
{"material": "Ir(001) on Pt-ended PtCoO₂(0001) (delafossite structure)", "family": "metal films on metallic oxides", "design": {"metal": "Ir(001)", "substrate": "PtCoO2(0001):Pt"}, "interface": "Ir(001) on Pt-ended PtCoO₂(0001) (delafossite structure)", "metal_structure": "fcc", "model": "A clean film on a clean face, at 0 K. It is strained to a common cell with at least six of its atoms to a layer, and never to a smaller one or a multiple of that, even where the two lattices match, so it usually meets the face at many different sites. The work of adhesion is the work to part them, or twice the metal's surface energy if that is less. The contact angle follows from it by the Young–Dupré equation.", "method": "r²SCAN+rVV10 with PAW at 450 eV, in the DFT code. The learned potential PET-MAD searched for the face's reconstruction and the film's placing, and DFT relaxed the lowest that it found, with the ceramic's lower half held and the film's outer layers rigid. There is no dipole correction. Each material's crystal and surface energy, and an insulator's band edges, were calculated once beforehand, and aren't among this design's timed runs.", "check_against_measurements": {"summary": "No measurement of wetting was found for these crystals, so the values are unchecked. On insulating oxides and halides, the same method's changes were 0.73 J/m² off, against 0.84 for predicting none.", "properties": {}}, "warnings": ["This face's ending names its highest atoms, or an ionic crystal's highest cation, which needn't make up its whole outer plane."], "caution": "Some of these results are doubtful; see the notes after them.", "work_of_adhesion_J_per_m2": 6.03, "work_to_part_J_per_m2": 6.03, "work_to_part_before_sides_relax_J_per_m2": 6.16, "work_to_part_by_PET_MAD_J_per_m2": 5.02, "given_back_as_sides_relax_J_per_m2": {"film": 0.06, "ceramic": 0.07}, "contact_angle_degrees": 46, "metal_surface_energy_J_per_m2": 3.55, "ceramic_surface_energy_mean_of_both_faces_J_per_m2": 2.87, "first_layer_above_highest_ceramic_atom_angstrom": 2.2, "first_layer_to_nearest_ceramic_atom": {"Ir–Pt": {"least_angstrom": 2.48, "mean_angstrom": 2.57, "film_atoms": 11, "film_atoms_near_the_least": 11, "near_means_within_angstrom": 0.35}, "Ir–O": {"least_angstrom": 4.52, "mean_angstrom": 4.55, "film_atoms": 11, "film_atoms_near_the_least": 11, "near_means_within_angstrom": 0.35}, "Ir–Co": {"least_angstrom": 5.28, "mean_angstrom": 5.47, "film_atoms": 11, "film_atoms_near_the_least": 10, "near_means_within_angstrom": 0.35}}, "in_the_top_angstrom_of_a_cell_of_the_bare_face": "1 Pt", "area_angstrom2": 82.1, "film_principal_strains": [0.0369, -0.0204], "angle_as_laid_between_film_shortest_in_plane_bond_and_face_shortest_repeat_degrees": 13.9, "k_mesh": [3, 3, 1], "crystals": ["PtCoO₂ is indexed in R-3m, with a = 2.811 Å, c = 17.763 Å, as DFT relaxed it. It started from the Materials Project's entry mp-19210, which PET-MAD relaxed first."], "structure_relaxed_by_PET_MAD": {"cell_angstrom": [[-4.217, 7.304, 0.0], [-7.028, -7.304, 0.0], [0.0, 0.0, 28.942]], "elements": ["Pt", "Pt", "Pt", "Pt", "Pt", "Pt", "Pt", "Pt", "Pt", "Pt", "Pt", "Pt", "O", "O", "O", "O", "O", "O", "O", "O", "O", "O", "O", "O", "Co", "Co", "Co", "Co", "Co", "Co", "Co", "Co", "Co", "Co", "Co", "Co", "O", "O", "O", "O", "O", "O", "O", "O", "O", "O", "O", "O", "Pt", "Pt", "Pt", "Pt", "Pt", "Pt", "Pt", "Pt", "Pt", "Pt", "Pt", "Pt", "O", "O", "O", "O", "O", "O", "O", "O", "O", "O", "O", "O", "Co", "Co", "Co", "Co", "Co", "Co", "Co", "Co", "Co", "Co", "Co", "Co", "O", "O", "O", "O", "O", "O", "O", "O", "O", "O", "O", "O", "Ir", "Ir", "Ir", "Ir", "Ir", "Ir", "Ir", "Ir", "Ir", "Ir", "Ir", "Ir", "Ir", "Ir", "Ir", "Ir", "Ir", "Ir", "Ir", "Ir", "Ir", "Ir", "Ir", "Ir", "Ir", "Ir", "Ir", "Ir", "Ir", "Ir", "Ir", "Ir", "Ir", "Ir", "Ir", "Ir", "Ir", "Ir", "Ir", "Ir", "Ir", "Ir", "Ir", "Ir"], "positions_angstrom": [[-6.969, -0.726, 15.425], [-5.599, 1.627, 15.422], [-4.298, 4.078, 15.382], [-5.68, -3.148, 15.44], [-4.141, -0.831, 15.383], [-2.845, 1.614, 15.419], [-8.492, -3.331, 15.423], [-8.449, 1.628, 15.55], [-7.051, 4.055, 15.375], [-1.388, -0.812, 15.376], [-7.023, -5.687, 15.544], [-9.782, -0.906, 15.44], [-7.034, -0.797, 13.318], [-5.622, 1.642, 13.307], [-4.212, 4.053, 13.281], [-5.614, -3.221, 13.326], [-4.222, -0.802, 13.283], [-2.812, 1.605, 13.304], [-8.423, -3.255, 13.316], [-8.438, 1.645, 13.353], [-7.022, 4.077, 13.281], [-1.413, -0.826, 13.281], [-7.021, -5.7, 13.351], [-9.844, -0.83, 13.327], [-8.441, 0.01, 12.371], [-7.037, 2.442, 12.353], [-5.619, 4.867, 12.324], [-7.028, -2.428, 12.358], [-5.631, 0.01, 12.346], [-4.214, 2.433, 12.338], [-9.832, -2.44, 12.345], [-5.624, -4.865, 12.379], [-4.221, -2.426, 12.337], [-2.813, -0.003, 12.332], [-8.424, -4.878, 12.36], [-11.242, -0.004, 12.359], [-8.43, -1.613, 11.389], [-7.043, 0.82, 11.39], [-5.623, 3.239, 11.374], [-7.024, -4.056, 11.394], [-5.631, -1.613, 11.382], [-4.222, 0.811, 11.376], [-2.798, 3.239, 11.381], [-9.84, 0.821, 11.398], [-4.227, -4.057, 11.387], [-2.812, -1.623, 11.368], [-1.396, 0.81, 11.383], [-4.203, 5.682, 11.376], [-8.434, -1.623, 9.377], [-7.028, 0.812, 9.377], [-5.623, 3.246, 9.377], [-7.028, -4.058, 9.377], [-5.623, -1.623, 9.377], [-4.217, 0.812, 9.377], [-2.811, 3.246, 9.377], [-9.84, 0.812, 9.377], [-4.217, -4.058, 9.377], [-2.811, -1.623, 9.377], [-1.406, 0.812, 9.377], [-4.217, 5.681, 9.377], [-8.431, -1.626, 7.394], [-7.025, 0.808, 7.394], [-5.619, 3.243, 7.394], [-7.025, -4.061, 7.394], [-5.619, -1.626, 7.394], [-4.214, 0.808, 7.394], [-2.808, 3.243, 7.394], [-9.836, 0.808, 7.394], [-4.214, -4.061, 7.394], [-2.808, -1.626, 7.394], [-1.402, 0.808, 7.394], [-4.214, 5.678, 7.394], [-7.024, -0.816, 6.388], [-5.619, 1.619, 6.388], [-4.213, 4.054, 6.388], [-5.619, -3.25, 6.388], [-4.213, -0.816, 6.388], [-2.807, 1.619, 6.388], [-8.43, -3.25, 6.388], [-8.43, 1.619, 6.388], [-7.024, 4.054, 6.388], [-1.402, -0.816, 6.388], [-7.024, -5.685, 6.388], [-9.836, -0.816, 6.388], [-8.43, -0.004, 5.5], [-7.024, 2.431, 5.5], [-5.619, 4.865, 5.5], [-7.024, -2.439, 5.5], [-5.619, -0.004, 5.5], [-4.213, 2.431, 5.5], [-9.836, -2.439, 5.5], [-5.619, -4.874, 5.5], [-4.213, -2.439, 5.5], [-2.807, -0.004, 5.5], [-8.43, -4.874, 5.5], [-11.241, -0.004, 5.5], [-14.423, -3.679, 17.796], [-10.081, 2.925, 17.69], [-9.603, 0.315, 17.694], [-12.295, -0.384, 17.795], [-14.973, -1.035, 17.822], [-17.62, -1.746, 17.696], [-12.806, 2.312, 17.627], [-15.463, 1.621, 17.678], [-13.905, -6.374, 17.633], [-13.316, 4.989, 17.696], [-11.744, -3.028, 17.821], [-12.849, -4.705, 19.602], [-15.531, -5.367, 19.598], [-8.0, -0.7, 19.566], [-10.666, -1.349, 19.61], [-13.359, -2.031, 19.626], [-16.051, -2.713, 19.611], [-11.187, 1.307, 19.596], [-13.867, 0.643, 19.601], [-16.58, -0.035, 19.592], [-11.688, 3.941, 19.566], [-14.352, 3.277, 19.593], [-14.445, -3.691, 21.525], [-10.1, 2.95, 21.525], [-9.589, 0.294, 21.525], [-12.273, -0.37, 21.525], [-14.956, -1.034, 21.525], [-17.64, -1.698, 21.525], [-12.784, 2.286, 21.525], [-15.467, 1.622, 21.525], [-13.934, -6.347, 21.525], [-13.295, 4.942, 21.525], [-11.761, -3.027, 21.525], [-12.848, -4.687, 23.442], [-15.531, -5.351, 23.442], [-7.992, -0.702, 23.442], [-10.675, -1.366, 23.442], [-13.359, -2.03, 23.442], [-16.042, -2.694, 23.442], [-11.186, 1.29, 23.442], [-13.87, 0.626, 23.442], [-16.554, -0.038, 23.442], [-11.698, 3.946, 23.442], [-14.381, 3.282, 23.442]]}, "structure_relaxed_by_DFT": {"cell_angstrom": [[-4.217, 7.304, 0.0], [-7.028, -7.304, 0.0], [0.0, 0.0, 28.942]], "elements": ["Pt", "Pt", "Pt", "Pt", "Pt", "Pt", "Pt", "Pt", "Pt", "Pt", "Pt", "Pt", "O", "O", "O", "O", "O", "O", "O", "O", "O", "O", "O", "O", "Co", "Co", "Co", "Co", "Co", "Co", "Co", "Co", "Co", "Co", "Co", "Co", "O", "O", "O", "O", "O", "O", "O", "O", "O", "O", "O", "O", "Pt", "Pt", "Pt", "Pt", "Pt", "Pt", "Pt", "Pt", "Pt", "Pt", "Pt", "Pt", "O", "O", "O", "O", "O", "O", "O", "O", "O", "O", "O", "O", "Co", "Co", "Co", "Co", "Co", "Co", "Co", "Co", "Co", "Co", "Co", "Co", "O", "O", "O", "O", "O", "O", "O", "O", "O", "O", "O", "O", "Ir", "Ir", "Ir", "Ir", "Ir", "Ir", "Ir", "Ir", "Ir", "Ir", "Ir", "Ir", "Ir", "Ir", "Ir", "Ir", "Ir", "Ir", "Ir", "Ir", "Ir", "Ir", "Ir", "Ir", "Ir", "Ir", "Ir", "Ir", "Ir", "Ir", "Ir", "Ir", "Ir", "Ir", "Ir", "Ir", "Ir", "Ir", "Ir", "Ir", "Ir", "Ir", "Ir", "Ir"], "positions_angstrom": [[-6.97, -0.711, 15.426], [-5.596, 1.632, 15.419], [-4.283, 4.074, 15.367], [-5.696, -3.143, 15.433], [-4.148, -0.834, 15.366], [-2.843, 1.61, 15.42], [-8.489, -3.36, 15.428], [-8.445, 1.62, 15.514], [-7.047, 4.063, 15.357], [-1.387, -0.821, 15.356], [-7.002, -5.699, 15.526], [-9.765, -0.927, 15.431], [-7.034, -0.797, 13.323], [-5.626, 1.635, 13.311], [-4.214, 4.053, 13.274], [-5.619, -3.221, 13.328], [-4.223, -0.805, 13.274], [-2.818, 1.603, 13.311], [-8.427, -3.252, 13.323], [-8.442, 1.64, 13.36], [-7.025, 4.074, 13.273], [-1.412, -0.826, 13.274], [-7.024, -5.699, 13.36], [-9.843, -0.828, 13.328], [-8.44, 0.006, 12.373], [-7.037, 2.44, 12.354], [-5.62, 4.867, 12.319], [-7.03, -2.431, 12.361], [-5.631, 0.007, 12.346], [-4.216, 2.433, 12.338], [-9.835, -2.44, 12.344], [-5.627, -4.868, 12.38], [-4.223, -2.429, 12.335], [-2.813, -0.003, 12.331], [-8.428, -4.877, 12.364], [-11.243, -0.003, 12.36], [-8.43, -1.614, 11.386], [-7.045, 0.816, 11.388], [-5.627, 3.235, 11.37], [-7.027, -4.059, 11.393], [-5.636, -1.617, 11.378], [-4.224, 0.811, 11.373], [-2.8, 3.238, 11.378], [-9.839, 0.821, 11.396], [-4.231, -4.064, 11.384], [-2.817, -1.623, 11.363], [-1.395, 0.814, 11.382], [-4.205, 5.685, 11.371], [-8.434, -1.623, 9.377], [-7.028, 0.812, 9.377], [-5.623, 3.246, 9.377], [-7.028, -4.058, 9.377], [-5.623, -1.623, 9.377], [-4.217, 0.812, 9.377], [-2.811, 3.246, 9.377], [-9.84, 0.812, 9.377], [-4.217, -4.058, 9.377], [-2.811, -1.623, 9.377], [-1.406, 0.812, 9.377], [-4.217, 5.681, 9.377], [-8.431, -1.626, 7.394], [-7.025, 0.808, 7.394], [-5.619, 3.243, 7.394], [-7.025, -4.061, 7.394], [-5.619, -1.626, 7.394], [-4.214, 0.808, 7.394], [-2.808, 3.243, 7.394], [-9.836, 0.808, 7.394], [-4.214, -4.061, 7.394], [-2.808, -1.626, 7.394], [-1.402, 0.808, 7.394], [-4.214, 5.678, 7.394], [-7.024, -0.816, 6.388], [-5.619, 1.619, 6.388], [-4.213, 4.054, 6.388], [-5.619, -3.25, 6.388], [-4.213, -0.816, 6.388], [-2.807, 1.619, 6.388], [-8.43, -3.25, 6.388], [-8.43, 1.619, 6.388], [-7.024, 4.054, 6.388], [-1.402, -0.816, 6.388], [-7.024, -5.685, 6.388], [-9.836, -0.816, 6.388], [-8.43, -0.004, 5.5], [-7.024, 2.431, 5.5], [-5.619, 4.865, 5.5], [-7.024, -2.439, 5.5], [-5.619, -0.004, 5.5], [-4.213, 2.431, 5.5], [-9.836, -2.439, 5.5], [-5.619, -4.874, 5.5], [-4.213, -2.439, 5.5], [-2.807, -0.004, 5.5], [-8.43, -4.874, 5.5], [-11.241, -0.004, 5.5], [-14.412, -3.664, 17.776], [-10.07, 2.934, 17.702], [-9.628, 0.317, 17.693], [-12.313, -0.397, 17.777], [-14.984, -1.036, 17.803], [-17.625, -1.742, 17.706], [-12.783, 2.283, 17.645], [-15.469, 1.621, 17.69], [-13.938, -6.343, 17.64], [-13.318, 4.983, 17.702], [-11.741, -3.026, 17.802], [-12.848, -4.701, 19.568], [-15.528, -5.364, 19.566], [-7.998, -0.695, 19.538], [-10.666, -1.346, 19.57], [-13.362, -2.031, 19.582], [-16.058, -2.715, 19.571], [-11.197, 1.301, 19.568], [-13.877, 0.638, 19.569], [-16.582, -0.039, 19.565], [-11.7, 3.938, 19.543], [-14.36, 3.28, 19.564], [-14.448, -3.691, 21.49], [-10.103, 2.95, 21.49], [-9.592, 0.293, 21.49], [-12.276, -0.371, 21.49], [-14.959, -1.035, 21.49], [-17.643, -1.699, 21.49], [-12.787, 2.285, 21.49], [-15.47, 1.621, 21.49], [-13.937, -6.347, 21.49], [-13.298, 4.942, 21.49], [-11.764, -3.027, 21.49], [-12.851, -4.687, 23.407], [-15.534, -5.351, 23.407], [-7.995, -0.703, 23.407], [-10.678, -1.367, 23.407], [-13.362, -2.031, 23.407], [-16.046, -2.695, 23.407], [-11.19, 1.289, 23.407], [-13.873, 0.625, 23.407], [-16.557, -0.039, 23.407], [-11.701, 3.946, 23.407], [-14.384, 3.282, 23.407]]}, "notes_on_the_results": {"known_limit": "There is no Hubbard U, and no spin unless the metal is a magnet, so the oxide's metal ions at the cut face may be poorly described. ", "warnings": ["The ceramic itself would cleave for less than the work of adhesion, at 5.74 J/m²."]}, "run_times": ["search of a film's placings with PET-MAD (140 atoms): 96 s on 16 vCPUs (AMD EPYC).", "r²SCAN+rVV10 relaxation of a slab, 5 runs (44 to 140 atoms): 32 to 469 s each on 16 vCPUs (AMD EPYC, Intel Xeon)."]}